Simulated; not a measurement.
{"formula": "YAgTe2", "space_group": "P-42_1m", "property": "point defect", "of": {"defect": "interstitial Y"}, "method": {"name": "r²SCAN+rVV10 supercell at one k-point, searched from several starting structures in PBEsol, corrected for its size, and set against HSE06's band edges", "program": "VASP 6.6.1, with our DFT code for the band edges and the permittivity, and pydefect 0.10.1 for the correction", "known_error": "This sort of defect wasn't checked systematically, but donors' levels deeper than 0.1 eV were 0.4 eV from measured ones on average, and anion vacancies' 0.6 eV; formation energies were 0.5 eV off for Schottky and Frenkel pairs, nearly all in halides, and a like calculation of neutral oxygen vacancies was 0.8 eV off."}, "notes": ["Charges from +3 to +1 were calculated, in a supercell of 48 atoms whose images lie 10.1 Å apart. There, at one mean-value k-point, away from Γ, VASP relaxed ten defect structures with PBEsol, and then, with r²SCAN+rVV10, the best at each charge that the defect held. A relaxation stops, often at its first step in the second functional, once it is predicted to gain under 4 meV more in the first or 8 meV in the second, and that gain is counted. One that runs out of steps may have up to 50 meV left. The size correction (after Kumagai and Oba) uses a static permittivity of 16.3 to 17.8 by axis.", "The remaining notes are on the crystal's structure and ground state.", "r²SCAN+rVV10 puts Cu's and Ag's filled d levels too high, so such a compound's gap is typically 0.6 to 1.1 eV too narrow, and can close."], "caution": "Some of these results are doubtful; see the notes after them.", "values": {"host_band_gap_eV": 1.45, "stable_charges": [3, 2, 1, 0], "further_charges_may_be_stable": true, "transition_levels": [{"charges": "+3/+2", "above_valence_band_eV": 0.87, "below_conduction_band_eV": 0.58}, {"charges": "+2/+1", "above_valence_band_eV": 1.2, "below_conduction_band_eV": 0.25}, {"charges": "+1/0", "above_valence_band_eV": null, "below_conduction_band_eV": null}], "formation_energy_with_fermi_level_at_valence_band_top_eV": {"+3": 0.58, "+2": 1.45, "+1": 2.65, "0": null}, "formation_energy_with_fermi_level_in_mid_gap_eV": 2.75, "growth_for_these_energies": {"favours_the_defect": "most", "chemical_potentials_from_elements_at_0_K_eV": {"Y": -3.85}, "in_equilibrium_with": ["elemental Ag", "solid Ag₂Te from the Materials Project", "solid Y₂Te₃ from the Materials Project"]}, "opposite_growth": {"chemical_potentials_from_elements_at_0_K_eV": {"Y": -4.1}, "in_equilibrium_with": ["solid Y₂Te₃ from the Materials Project", "solid YTe₃ from the Materials Project"], "adds_to_formation_energy_eV": 0.25}, "unpaired_electrons": {"+3": 0, "+2": 1, "+1": null}, "capture_of_a_carrier": {"charge_before": 2, "captures": "hole", "zero_phonon_line_eV": 0.87, "relaxation_energy_eV": 0.24, "mean_phonon_energy_meV": 17, "huang_rhys_factor": 14.4, "classical_barrier_to_nonradiative_capture_eV": 0.4, "emission_peak_if_radiative_eV": 0.62, "emission_width_at_300_K_eV": 0.27}}, "structure": {"cell": {"a": 7.114, "c": 4.633}, "sites": [["Ag", "2a", 0, 0, 0], ["Y", "2c", 0, 0.5, 0.2001], ["Te", "4e", 0.2026, 0.7026, 0.7129]], "relaxed_in": "r²SCAN+rVV10", "starting_structure": "a calculated one from the Materials Project"}, "ground_state": {"method": "r²SCAN+rVV10", "program": "our DFT code", "energy_above_hull_meV_per_atom": 2, "magnetic_order": "none"}, "notes_on_the_results": {"notes": ["Aligned by the mean electrostatic potential, HSE06's valence-band top lies 0.23 eV below r²SCAN+rVV10's, and its conduction-band bottom 0.15 eV above r²SCAN+rVV10's, whose gap is 1.06 eV with the supercell's settings. These values leave out spin–orbit coupling, which narrows the ground state's gap by 0.03 eV. Unless it is said below, a deep level stays put while those edges move, so its depth changes by that edge's shift.", "The level (+1/0) isn't settled: at a charge of 0, its electron might trap itself in so polar a crystal, and no distortion that would trap it was calculated. It isn't known whether the defect can turn negative.", "At a charge of +3, it has 6 Te at 2.94 to 3.24 Å and 2 Ag at 3.34 to 3.52 Å, and one Ag atom has moved 2.2 Å away from it. At a charge of +2, with one unpaired electron and 57% of the atoms' spin on two Y, it has 6 Te at 2.97 to 3.29 Å and 2 Ag at 3.27 to 3.57 Å, and one Ag atom has moved 2.2 Å away from it. At a charge of +1, it has 6 Te at 2.97 to 3.35 Å and 2 Ag at 3.18 to 3.60 Å, and one Ag atom has moved 2.1 Å away from it.", "These energies put the crystal 2 meV per atom above its competing phases of other formulas, which is within the functional's error, so it is taken as level with them, which narrows the chemical potentials' range or fixes them. From its element at 0 K, whatever else that would form, it costs 3.85 eV less.", "At a charge of +2 the defect can capture a hole from the valence-band top, which frees 0.87 eV. The atoms then move, by 3.0 amu^½ Å in mass-weighted distance, and give 0.24 eV to phonons, so the emission peaks at 0.62 eV. Of that relaxation, 0.10 eV is the correction for the cell's size, mostly for the ions' polarisation beyond it. The motion and its forces are only those within the cell. By the forces that set off that motion, the phonons' mean energy is 17 meV, and so the Huang–Rhys factor is 14. That makes the band 0.15 eV wide at half its height in the cold, and 0.27 eV at 300 K. The two states' parabolas cross 0.40 eV up, which is the classical barrier to capture without light. Any error in HSE06's gap passes into these energies. Stiff modes rule the phonons' mean energy, so the Huang–Rhys factor is a lower bound. In our tests in GaN, this method's emission peaks were 0.15 to 0.9 eV too low.", "The spin isn't settled, since with two unpaired electrons the charge of +1 lies only about 0.07 eV higher than with none.", "These further numbers aren't settled. With a calculated band mass of 0.46 free-electron masses, a hydrogen-like model would bind the electron at a charge of 0 by roughly 0.021 eV.", "These numbers aren't settled, and are only for information. With the Fermi level at the valence-band top, the formation energy came out at 4.07 eV or less at a charge of 0. A bound isn't a run's energy, but that of the next charge with a weakly bound carrier added.", "Each charge's spin was chosen at a k-point that splits degenerate levels, and in PBEsol unless another came close there, so a higher one may be the true one. Only its likeliest places were calculated, so a lower one may have been missed. At a charge of +3, +2 and +1 it has pushed one Ag so far that it may have taken that atom's site, and left that atom as the interstitial. The two may then cost less apart. Only the nearest neighbours are listed, so longer bonds may be left out. Where Y has a partly filled d shell, its levels are less sure, since r²SCAN misplaces such a shell.", "The remaining notes are on the crystal's structure and ground state.", "Only estimates put some other structures of this formula higher, so one may still be lower. They rest on stored DFT results in our DFT code's r²SCAN, shifted by a fit to the scale of our DFT code's r²SCAN+rVV10. Only the shift depends on structures that a learned potential relaxed."]}, "run_times": {"this_property": ["Our DFT code, r²SCAN single point, 2 runs (8 atoms): 10 s (48 k-points) and 25 s (160 k-points) on 4 vCPUs.", "Our DFT code, r²SCAN single point with band energies, 5 runs (8 atoms): from 9 s (48 k-points, bands at 6 k-points) to 16 s (48 k-points, bands at 46 k-points) on 4 vCPUs, summing to 64 s.", "Our DFT code, HSE06 single point with band energies (8 atoms, 64 k-points, bands at 2 k-points): 65 s on 16 vCPUs (AMD EPYC).", "Our DFT code, r²SCAN DFPT Γ-point phonons, permittivity and Born charges with their ground state (8 atoms, 90 k-points, further k-points of its own for the field's response): 65 s on 16 vCPUs (AMD EPYC).", "pydefect, finite-size charge corrections, 22 runs: 2 to 5 s each on 4 vCPUs, summing to 54 s.", "Its runs, timed or not, include those on the perfect crystal, and any on an element, but not those behind its hull of competing phases."]}}